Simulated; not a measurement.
{"formula": "BaLa5Zn6", "space_group": "Cmmm", "property": "relaxed structure and formation energy", "method": {"name": "r²SCAN", "program": "dft", "known_error": "On alloys and other crystals with few anions or none in our tests, it missed measured formation enthalpies by 0.05 eV per atom and volumes by 1.5% on average. Its competing phases and elements may have used any of our builds. Put on one zero, their energies agreed within 0.13 meV per atom in nine of ten, but about one magnetic run in fifty ended in another state."}, "notes": ["A learned potential took the relaxation's first steps, and DFT finished it. No distortion of lower symmetry was looked for, except any that an order of spins or orbitals brings, so the crystal may be unstable against one.", "The hull is built from a list of measured and predicted phases of these elements, in the same method. Most of those were relaxed by a learned potential and then loosely by DFT, which in a few left the potential's cell as it was.", "The states at the Fermi level are averaged over about 0.1 eV.", "A label such as La1 counts that element's sites, in the structure's order.", "The formation energy is relative to bcc Ba, double hcp La and hcp Zn.", "Our list of phases has no other structure of this formula, so none was compared."], "caution": "Some of these results are doubtful; see the notes after them.", "values": {"formation_energy_eV_per_atom": -0.278, "energy_above_hull_meV_per_atom": 41, "cohesive_energy_eV_per_atom": 2.82, "band_gap_eV": 0.0, "states_at_fermi_level_per_eV_per_atom": 0.88, "unenhanced_sommerfeld_coefficient_mJ_per_K2_per_mol_of_atoms": 2.08, "density_g_per_cm3": 6.19, "volume_Å3_per_atom": 27.38, "magnetic_order": "ferromagnetic", "kind_of_order_is_decided_in_this_method": false, "net_moment_μB_per_formula_unit": 0.24, "dimensions_of_bonding": 3, "is_polar": false, "nearest_neighbours_Å": {"La–Zn": 3.18, "Ba–Zn": 3.37}, "neighbours": {"Ba": "8 Zn (4 at 3.37 and 4 at 3.42 Å) and 6 La (4 at 3.77 and 2 at 3.79 Å)", "La1": "8 Zn (4 at 3.20 and 4 at 3.39 Å), 4 La at 3.79 Å and 2 Ba at 3.79 Å", "La2": "8 Zn (2 at 3.23, 4 at 3.30 and 2 at 3.35 Å), 2 Ba at 3.77 Å and 4 La (2 at 3.79 and 2 at 3.86 Å)", "La3": "8 Zn (2 at 3.18, 2 at 3.19 and 4 at 3.27 Å) and 6 La (4 at 3.79 and 2 at 3.83 Å)", "Zn1": "6 La (2 at 3.19, 2 at 3.20 and 2 at 3.35 Å) and 2 Ba at 3.37 Å", "Zn2": "7 La at 3.18 to 3.39 Å and 1 Ba at 3.42 Å"}, "shortest_distances_of_other_pairs_Å": {"Zn–Zn": 3.48}, "lowest_mixture_of_other_formulas": [{"formula": "LaZn", "space_group": "Pm-3m", "share_of_atoms": 0.667, "formation_energy_eV_per_atom": -0.329, "structure_is_from": "the Materials Project"}, {"formula": "LaZn2", "space_group": "Imma", "share_of_atoms": 0.25, "formation_energy_eV_per_atom": -0.4, "structure_is_from": "the Materials Project"}, {"formula": "Ba", "share_of_atoms": 0.083}], "energy_above_that_mixture_meV_per_atom": 41}, "structure": {"cell": {"a": 5.364, "b": 16.167, "c": 7.578}, "sites": [["Ba", "2a", 0, 0, 0], ["La", "2d", 0, 0, 0.5], ["La", "4i", 0, 0.336, 0], ["La", "4j", 0, 0.3347, 0.5], ["Zn", "4l", 0, 0.5, 0.2703], ["Zn", "8n", 0, 0.1751, 0.2538]], "relaxed_in": "r²SCAN", "before_relaxation": {"source": "a guess, made by putting other elements into a known structure and scaling its cell", "space_group": "Cmmm", "cell": {"a": 5.387, "b": 16.157, "c": 7.658}, "sites": [["Ba", "2a", 0, 0, 0], ["La", "2d", 0, 0, 0.5], ["La", "4i", 0, 0.3349, 0], ["La", "4j", 0, 0.333, 0.5], ["Zn", "4l", 0, 0.5, 0.2564], ["Zn", "8n", 0, 0.1693, 0.2509]]}}, "notes_on_the_results": {"notes": ["The magnetic order is undecided, since the lowest states are too close to rank with confidence. DFT often gives a metal weak moments that the real one lacks, so this one's may not be real."]}, "run_times": {"relaxation_and_ground_state": ["The learned potential PET-MAD, first guess at the structure, which DFT may not use (12 atoms): 11 s on 4 vCPUs (AMD EPYC).", "r²SCAN single point, 9 runs (12 atoms): from 16 s (120 k-points, light settings) to 1.8 min (120 k-points, spin-polarised, light settings) on 4 vCPUs (AMD EPYC), summing to 8.9 min.", "r²SCAN single point, 2 runs (12 atoms, 270 k-points): 11 s and 40 s (spin-polarised) on 16 vCPUs (AMD EPYC).", "r²SCAN relaxation (12 atoms, 144 k-points, spin-polarised, 4 steps): 48 s on 16 vCPUs (AMD EPYC).", "r²SCAN single point with band energies (12 atoms, 270 k-points, bands at 116 k-points, spin-polarised): 66 s on 16 vCPUs (AMD EPYC).", "Together these used 80 vCPU-minutes."]}}